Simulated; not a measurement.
{"material": "amorphous Sc₀.₈Sm₀.₂O₀.₉₁N₀.₃₉ on 4H-SiC", "family": "amorphous insulators on GaN and silicon carbide", "design": {"channel": "4H-SiC", "host": "Sc", "guest": "Sm", "share": 0.2, "nitrogen": 0.3}, "what": "one periodic stack of amorphous Sc₀.₈Sm₀.₂O₀.₉₁N₀.₃₉ and 4H-SiC(0001), with two interfaces", "formula": "Sc36Sm9C120H24N21O48Si120", "method": "Quenched from the melt with the learned potential PET-MAD, and partly relaxed in r²SCAN (our DFT code) with the channel's inner planes held. The barriers use this stack's line-up, HSE06 edges for the channel, and dielectric-dependent PBE0 edges for the vibrating glass. The channel is two mirrored halves, whose backs are capped with hydrogen and face each other across a gap.", "check_against_measurements": {"summary": "Barriers for holes were compared with 18 photoemission values from three groups, mostly of simple oxides on GaN. A change of insulator within one group's values was 0.63 eV off, against 1.03 eV for predicting no change, but among the metal oxides alone it was hardly better than predicting no change. Barriers for electrons failed the same check (1.6 eV off, no better than no change), and oxynitrides, the interface's own dipole and the other properties are unchecked.", "properties": {"barrier for holes": {"bar": "missed, with an error in a change of 0.63 eV, where 0.5 was allowed and predicting no change gives 1.03", "least_change_taken_as_resolved": "0.65 eV"}}, "failed": {"barrier for electrons": "an error in a change of 1.63 eV, against a bar of 0.50 and 1.60 for predicting no change"}}, "known_limit": "Against 12 measured cases on GaN and SiC, ten of this method's conduction edges were within about 0.8 eV, as often high as low. MgO's was about 3 eV too low, and that of an oxide of Al and Ti 1.5 eV too high. So a change in the barrier for electrons between insulators was no better than predicting none. Where our DFT code holds a lanthanide's 4f shell in the core, it uses pslibrary's PAW files with an added f projector. That projector was set by agreement with VASP, so a repeat in VASP isn't wholly independent.", "caveats": ["The learned potential treated Sm as Y. DFT has Sm with its 4f shell in the core, so the edges leave out any 4f levels.", "By our own rule, a cell is partly crystallised if its cations' strongest Bragg peak is over half a perfect crystal's. Glassy ones have 0.15 to 0.4 of it, and some lie between.", "The hybrid's gaps of these glasses can miss those of real films by about 2 eV either way. Silica's is 9.9 eV against a measured 8.9 (Afanas'ev and Stesmans, 2000), and MgO's barriers on GaN are 2.3 eV for holes and 0.1 for electrons, against a measured 1.2 and 2.8 (Supardan and colleagues, 2019)."], "quench_ps": 13.8, "partly_crystallised": false, "strongest_bragg_peak_of_the_cations": 0.241, "barriers_ev": {"electrons": 0.155, "holes": 0.519}, "r2scan_gap_at_one_k_point_ev": 1.191, "largest_force_left_ev_angstrom": 0.072, "structure_from_learned_potential": {"lattice_angstrom": [[9.228, 5.328, 0.0], [-9.228, 5.328, 0.0], [0.0, 0.0, 46.55]], "sites_fractional": [["Si", 0.9991, 0.5008, 0.588], ["Si", 0.1656, 0.835, 0.5889], ["Si", 0.0001, 0.9984, 0.5893], ["Si", 0.1665, 0.3305, 0.5892], ["Si", 0.3312, 0.6685, 0.5886], ["Si", 0.3331, 0.1672, 0.5889], ["Si", 0.4996, 0.5002, 0.5874], ["Si", 0.6633, 0.8339, 0.5908], ["Si", 0.4985, 0.0003, 0.5906], ["Si", 0.6663, 0.3344, 0.5886], ["Si", 0.8329, 0.6667, 0.5893], ["Si", 0.831, 0.1698, 0.5891], ["C", 0.1649, 0.668, 0.5752], ["C", 0.333, 0.0005, 0.5757], ["C", 0.1659, 0.1653, 0.5756], ["C", 0.3313, 0.4999, 0.5755], ["C", 0.4988, 0.8344, 0.5758], ["C", 0.4994, 0.3329, 0.5751], ["C", 0.6668, 0.6689, 0.5756], ["C", 0.8328, 0.0015, 0.5768], ["C", 0.6645, 0.1667, 0.5755], ["C", 0.8325, 0.5002, 0.5751], ["C", 0.9989, 0.8329, 0.5753], ["C", 0.0004, 0.3335, 0.5758], ["Si", 0.1664, 0.6672, 0.5346], ["Si", 0.3334, 0.0, 0.535], ["Si", 0.1664, 0.1662, 0.5348], ["Si", 0.3329, 0.5001, 0.5347], ["Si", 0.5, 0.8337, 0.5351], ["Si", 0.5, 0.3329, 0.5345], ["Si", 0.6669, 0.6676, 0.5349], ["Si", 0.833, 0.0, 0.5353], ["Si", 0.666, 0.1663, 0.5349], ["Si", 0.8331, 0.5001, 0.5346], ["Si", 0.9998, 0.8333, 0.5347], ["Si", 1.0, 0.3331, 0.5348], ["C", 0.1667, 0.5, 0.5212], ["C", 0.3333, 0.8333, 0.5212], ["C", 0.1667, 1.0, 0.5212], ["C", 0.3333, 0.3333, 0.5212], ["C", 0.5, 0.6667, 0.5212], ["C", 0.5, 0.1667, 0.5212], ["C", 0.6667, 0.5, 0.5212], ["C", 0.8333, 0.8333, 0.5212], ["C", 0.6667, 1.0, 0.5212], ["C", 0.8333, 0.3333, 0.5212], ["C", 0.0, 0.6667, 0.5212], ["C", 0.0, 0.1667, 0.5212], ["Si", 0.1667, 0.5, 0.4805], ["Si", 0.3333, 0.8333, 0.4805], ["Si", 0.1667, 1.0, 0.4805], ["Si", 0.3333, 0.3333, 0.4805], ["Si", 0.5, 0.6667, 0.4805], ["Si", 0.5, 0.1667, 0.4805], ["Si", 0.6667, 0.5, 0.4805], ["Si", 0.8333, 0.8333, 0.4805], ["Si", 0.6667, 1.0, 0.4805], ["Si", 0.8333, 0.3333, 0.4805], ["Si", 0.0, 0.6667, 0.4805], ["Si", 0.0, 0.1667, 0.4805], ["C", 0.1667, 0.6667, 0.467], ["C", 0.3333, 0.0, 0.467], ["C", 0.1667, 0.1667, 0.467], ["C", 0.3333, 0.5, 0.467], ["C", 0.5, 0.8333, 0.467], ["C", 0.5, 0.3333, 0.467], ["C", 0.6667, 0.6667, 0.467], ["C", 0.8333, 0.0, 0.467], ["C", 0.6667, 0.1667, 0.467], ["C", 0.8333, 0.5, 0.467], ["C", 0.0, 0.8333, 0.467], ["C", 0.0, 0.3333, 0.467], ["Si", 0.1667, 0.6667, 0.4264], ["Si", 0.3333, 0.0, 0.4264], ["Si", 0.1667, 0.1667, 0.4264], ["Si", 0.3333, 0.5, 0.4264], ["Si", 0.5, 0.8333, 0.4264], ["Si", 0.5, 0.3333, 0.4264], ["Si", 0.6667, 0.6667, 0.4264], ["Si", 0.8333, 0.0, 0.4264], ["Si", 0.6667, 0.1667, 0.4264], ["Si", 0.8333, 0.5, 0.4264], ["Si", 0.0, 0.8333, 0.4264], ["Si", 0.0, 0.3333, 0.4264], ["C", 1.0, 0.5, 0.413], ["C", 0.1667, 0.8333, 0.413], ["C", 0.0, 0.0, 0.413], ["C", 0.1667, 0.3333, 0.413], ["C", 0.3333, 0.6667, 0.413], ["C", 0.3333, 0.1667, 0.413], ["C", 0.5, 0.5, 0.413], ["C", 0.6667, 0.8333, 0.413], ["C", 0.5, 1.0, 0.413], ["C", 0.6667, 0.3333, 0.413], ["C", 0.8333, 0.6667, 0.413], ["C", 0.8333, 0.1667, 0.413], ["Si", 1.0, 0.5, 0.3723], ["Si", 0.1667, 0.8333, 0.3723], ["Si", 0.0, 0.0, 0.3723], ["Si", 0.1667, 0.3333, 0.3723], ["Si", 0.3333, 0.6667, 0.3723], ["Si", 0.3333, 0.1667, 0.3723], ["Si", 0.5, 0.5, 0.3723], ["Si", 0.6667, 0.8333, 0.3723], ["Si", 0.5, 1.0, 0.3723], ["Si", 0.6667, 0.3333, 0.3723], ["Si", 0.8333, 0.6667, 0.3723], ["Si", 0.8333, 0.1667, 0.3723], ["C", 0.1667, 0.6667, 0.3588], ["C", 0.3333, 0.0, 0.3588], ["C", 0.1667, 0.1667, 0.3588], ["C", 0.3333, 0.5, 0.3588], ["C", 0.5, 0.8333, 0.3588], ["C", 0.5, 0.3333, 0.3588], ["C", 0.6667, 0.6667, 0.3588], ["C", 0.8333, 0.0, 0.3588], ["C", 0.6667, 0.1667, 0.3588], ["C", 0.8333, 0.5, 0.3588], ["C", 0.0, 0.8333, 0.3588], ["C", 0.0, 0.3333, 0.3588], ["H", 0.1667, 0.6667, 0.3358], ["H", 0.3333, 0.0, 0.3358], ["H", 0.1667, 0.1667, 0.3358], ["H", 0.3333, 0.5, 0.3358], ["H", 0.5, 0.8333, 0.3358], ["H", 0.5, 0.3333, 0.3358], ["H", 0.6667, 0.6667, 0.3358], ["H", 0.8333, 0.0, 0.3358], ["H", 0.6667, 0.1667, 0.3358], ["H", 0.8333, 0.5, 0.3358], ["H", 0.0, 0.8333, 0.3358], ["H", 0.0, 0.3333, 0.3358], ["Si", 0.0003, 0.5013, 0.9992], ["Si", 0.1663, 0.8341, 0.0018], ["Si", 0.0054, 0.0061, 0.9997], ["Si", 0.1708, 0.3331, 0.9991], ["Si", 0.3329, 0.6658, 0.9997], ["Si", 0.3351, 0.164, 0.9986], ["Si", 0.5008, 0.4978, 0.9999], ["Si", 0.6669, 0.8338, 0.9999], ["Si", 0.4985, 0.9962, 0.0013], ["Si", 0.6688, 0.3346, 0.0011], ["Si", 0.8355, 0.6754, 0.9993], ["Si", 0.8308, 0.1657, 0.9973], ["C", 0.1662, 0.6659, 0.0133], ["C", 0.334, 0.9995, 0.0142], ["C", 0.1713, 0.1689, 0.0135], ["C", 0.3335, 0.4998, 0.0136], ["C", 0.5001, 0.8313, 0.0142], ["C", 0.5003, 0.3309, 0.0138], ["C", 0.6667, 0.668, 0.0137], ["C", 0.8345, 0.0013, 0.0127], ["C", 0.6664, 0.1658, 0.0134], ["C", 0.8357, 0.5041, 0.0132], ["C", 0.0022, 0.8382, 0.014], ["C", 0.0006, 0.3333, 0.012], ["Si", 0.1664, 0.6665, 0.0541], ["Si", 0.333, 0.0, 0.0544], ["Si", 0.1678, 0.1674, 0.0538], ["Si", 0.3332, 0.4998, 0.0538], ["Si", 0.5002, 0.8325, 0.0543], ["Si", 0.4997, 0.3326, 0.054], ["Si", 0.6666, 0.667, 0.0539], ["Si", 0.8335, 0.0004, 0.0535], ["Si", 0.6669, 0.1665, 0.0539], ["Si", 0.8338, 0.5009, 0.0538], ["Si", 0.0005, 0.8343, 0.0542], ["Si", 1.0, 0.3331, 0.0532], ["C", 0.1667, 0.5, 0.0675], ["C", 0.3333, 0.8333, 0.0675], ["C", 0.1667, 1.0, 0.0675], ["C", 0.3333, 0.3333, 0.0675], ["C", 0.5, 0.6667, 0.0675], ["C", 0.5, 0.1667, 0.0675], ["C", 0.6667, 0.5, 0.0675], ["C", 0.8333, 0.8333, 0.0675], ["C", 0.6667, 1.0, 0.0675], ["C", 0.8333, 0.3333, 0.0675], ["C", 0.0, 0.6667, 0.0675], ["C", 0.0, 0.1667, 0.0675], ["Si", 0.1667, 0.5, 0.1082], ["Si", 0.3333, 0.8333, 0.1082], ["Si", 0.1667, 1.0, 0.1082], ["Si", 0.3333, 0.3333, 0.1082], ["Si", 0.5, 0.6667, 0.1082], ["Si", 0.5, 0.1667, 0.1082], ["Si", 0.6667, 0.5, 0.1082], ["Si", 0.8333, 0.8333, 0.1082], ["Si", 0.6667, 1.0, 0.1082], ["Si", 0.8333, 0.3333, 0.1082], ["Si", 0.0, 0.6667, 0.1082], ["Si", 0.0, 0.1667, 0.1082], ["C", 0.1667, 0.6667, 0.1217], ["C", 0.3333, 0.0, 0.1217], ["C", 0.1667, 0.1667, 0.1217], ["C", 0.3333, 0.5, 0.1217], ["C", 0.5, 0.8333, 0.1217], ["C", 0.5, 0.3333, 0.1217], ["C", 0.6667, 0.6667, 0.1217], ["C", 0.8333, 0.0, 0.1217], ["C", 0.6667, 0.1667, 0.1217], ["C", 0.8333, 0.5, 0.1217], ["C", 0.0, 0.8333, 0.1217], ["C", 0.0, 0.3333, 0.1217], ["Si", 0.1667, 0.6667, 0.1623], ["Si", 0.3333, 0.0, 0.1623], ["Si", 0.1667, 0.1667, 0.1623], ["Si", 0.3333, 0.5, 0.1623], ["Si", 0.5, 0.8333, 0.1623], ["Si", 0.5, 0.3333, 0.1623], ["Si", 0.6667, 0.6667, 0.1623], ["Si", 0.8333, 0.0, 0.1623], ["Si", 0.6667, 0.1667, 0.1623], ["Si", 0.8333, 0.5, 0.1623], ["Si", 0.0, 0.8333, 0.1623], ["Si", 0.0, 0.3333, 0.1623], ["C", 1.0, 0.5, 0.1757], ["C", 0.1667, 0.8333, 0.1757], ["C", 0.0, 0.0, 0.1757], ["C", 0.1667, 0.3333, 0.1757], ["C", 0.3333, 0.6667, 0.1757], ["C", 0.3333, 0.1667, 0.1757], ["C", 0.5, 0.5, 0.1757], ["C", 0.6667, 0.8333, 0.1757], ["C", 0.5, 1.0, 0.1757], ["C", 0.6667, 0.3333, 0.1757], ["C", 0.8333, 0.6667, 0.1757], ["C", 0.8333, 0.1667, 0.1757], ["Si", 1.0, 0.5, 0.2164], ["Si", 0.1667, 0.8333, 0.2164], ["Si", 0.0, 0.0, 0.2164], ["Si", 0.1667, 0.3333, 0.2164], ["Si", 0.3333, 0.6667, 0.2164], ["Si", 0.3333, 0.1667, 0.2164], ["Si", 0.5, 0.5, 0.2164], ["Si", 0.6667, 0.8333, 0.2164], ["Si", 0.5, 1.0, 0.2164], ["Si", 0.6667, 0.3333, 0.2164], ["Si", 0.8333, 0.6667, 0.2164], ["Si", 0.8333, 0.1667, 0.2164], ["C", 0.1667, 0.6667, 0.2299], ["C", 0.3333, 0.0, 0.2299], ["C", 0.1667, 0.1667, 0.2299], ["C", 0.3333, 0.5, 0.2299], ["C", 0.5, 0.8333, 0.2299], ["C", 0.5, 0.3333, 0.2299], ["C", 0.6667, 0.6667, 0.2299], ["C", 0.8333, 0.0, 0.2299], ["C", 0.6667, 0.1667, 0.2299], ["C", 0.8333, 0.5, 0.2299], ["C", 0.0, 0.8333, 0.2299], ["C", 0.0, 0.3333, 0.2299], ["H", 0.1667, 0.6667, 0.2529], ["H", 0.3333, 0.0, 0.2529], ["H", 0.1667, 0.1667, 0.2529], ["H", 0.3333, 0.5, 0.2529], ["H", 0.5, 0.8333, 0.2529], ["H", 0.5, 0.3333, 0.2529], ["H", 0.6667, 0.6667, 0.2529], ["H", 0.8333, 0.0, 0.2529], ["H", 0.6667, 0.1667, 0.2529], ["H", 0.8333, 0.5, 0.2529], ["H", 0.0, 0.8333, 0.2529], ["H", 0.0, 0.3333, 0.2529], ["Sc", 0.8333, 0.5305, 0.945], ["Sc", 0.5365, 0.4704, 0.8831], ["O", 0.6762, 0.3384, 0.6242], ["O", 0.3561, 0.8635, 0.6792], ["Sc", 0.3104, 0.9618, 0.9417], ["O", 0.5027, 0.4952, 0.6225], ["O", 0.1337, 0.6192, 0.7269], ["O", 0.2826, 0.2976, 0.7113], ["Sc", 0.6451, 0.0169, 0.9369], ["Sc", 0.1601, 0.4812, 0.6466], ["Sc", 0.4037, 0.9113, 0.8268], ["O", 0.0719, 0.4123, 0.6861], ["Sm", 0.2856, 0.5165, 0.7108], ["Sc", 0.3212, 0.3117, 0.7621], ["Sc", 0.611, 0.3585, 0.7044], ["N", 0.9734, 0.0096, 0.8491], ["N", 0.4149, 0.8382, 0.7475], ["O", 0.3806, 0.2779, 0.9056], ["Sc", 0.4431, 0.035, 0.763], ["O", 0.4549, 0.222, 0.7437], ["O", 0.3344, 0.1706, 0.6244], ["O", 0.6599, 0.8359, 0.9639], ["N", 0.1476, 0.9555, 0.9129], ["O", 0.525, 0.7499, 0.8053], ["Sc", 0.9449, 0.4577, 0.71], ["O", 0.0233, 0.1666, 0.9114], ["N", 0.3384, 0.5163, 0.7623], ["N", 0.1728, 0.4139, 0.8218], ["Sm", 0.0055, 0.3236, 0.9384], ["N", 0.3372, 0.1498, 0.9618], ["Sm", 0.8648, 0.8729, 0.9342], ["O", 0.5484, 0.1154, 0.8032], ["Sc", 0.1349, 0.2031, 0.8171], ["Sm", 0.8414, 0.0146, 0.6514], ["O", 0.7503, 0.3911, 0.803], ["N", 0.5743, 0.3121, 0.8593], ["N", 0.4954, 0.0013, 0.6277], ["N", 0.4989, 0.4905, 0.9639], ["N", 0.8618, 0.2769, 0.866], ["Sc", 0.2877, 0.1126, 0.7113], ["O", 0.3397, 0.5235, 0.6667], ["Sc", 0.6971, 0.724, 0.7072], ["Sc", 0.5341, 0.2914, 0.8173], ["Sc", 0.7449, 0.3151, 0.7621], ["N", 0.9629, 0.6222, 0.8518], ["N", 0.6102, 0.5188, 0.683], ["O", 0.2871, 0.9019, 0.7931], ["Sc", 0.5759, 0.9315, 0.7154], ["O", 0.8433, 0.7442, 0.7995], ["O", 0.9998, 0.4988, 0.6237], ["Sm", 0.3798, 0.3479, 0.6571], ["Sc", 0.6599, 0.1729, 0.6505], ["N", 0.7068, 0.4835, 0.9089], ["O", 0.677, 0.032, 0.6769], ["Sc", 0.5132, 0.7349, 0.7639], ["O", 0.8328, 0.8291, 0.6749], ["O", 0.6127, 0.9726, 0.847], ["O", 0.7737, 0.4599, 0.7338], ["Sc", 0.1198, 0.4214, 0.7781], ["Sm", 0.8689, 0.0921, 0.7571], ["Sc", 0.423, 0.1354, 0.8829], ["Sc", 0.8451, 0.5011, 0.6486], ["O", 0.3309, 0.6635, 0.9649], ["N", 0.7116, 0.9201, 0.9055], ["O", 0.4465, 0.5852, 0.9041], ["N", 0.8191, 0.1618, 0.9609], ["O", 0.0792, 0.5926, 0.7946], ["N", 0.8352, 0.6625, 0.6263], ["Sm", 0.0779, 0.8801, 0.8657], ["Sc", 0.794, 0.4276, 0.8723], ["O", 0.3077, 0.9952, 0.8523], ["O", 0.1621, 0.9638, 0.6795], ["N", 0.7084, 0.8638, 0.7398], ["N", 0.6561, 0.8321, 0.6279], ["O", 0.1699, 0.3263, 0.6248], ["Sm", 0.7633, 0.8608, 0.8207], ["Sc", 0.1839, 0.1499, 0.9309], ["O", 0.9977, 0.5033, 0.9634], ["O", 0.0008, 0.9906, 0.625], ["O", 0.9906, 0.65, 0.6785], ["O", 0.483, 0.0435, 0.9134], ["Sc", 0.9988, 0.8265, 0.6513], ["N", 0.8451, 0.6986, 0.9635], ["Sc", 0.5126, 0.3367, 0.9422], ["O", 0.2207, 0.9268, 0.7357], ["Sc", 0.3991, 0.5274, 0.8163], ["O", 0.5645, 0.6187, 0.8507], ["O", 0.0165, 0.0197, 0.9648], ["O", 0.9354, 0.3353, 0.7503], ["Sc", 0.4831, 0.645, 0.9442], ["O", 0.4478, 0.185, 0.6796], ["Sc", 0.2042, 0.7521, 0.7632], ["Sc", 0.6601, 0.6547, 0.6462], ["O", 0.17, 0.3238, 0.9638], ["O", 0.6556, 0.117, 0.7442], ["Sc", 0.7357, 0.1666, 0.8291], ["O", 0.8173, 0.0806, 0.8016], ["N", 0.1058, 0.2114, 0.7737], ["O", 0.8242, 0.1769, 0.6249], ["O", 0.485, 0.9776, 0.9666], ["Sc", 0.3293, 0.0066, 0.6491], ["Sc", 0.1759, 0.7927, 0.7006], ["Sc", 0.4759, 0.8129, 0.6518], ["O", 0.6786, 0.3465, 0.9658], ["Sc", 0.8991, 0.6062, 0.8093], ["O", 0.3138, 0.7191, 0.8501], ["Sc", 0.8814, 0.0914, 0.8787], ["Sc", 0.1182, 0.5559, 0.8398], ["N", 0.3693, 0.3222, 0.8066], ["Sm", 0.5194, 0.7709, 0.8752], ["O", 0.319, 0.6686, 0.6238], ["O", 0.531, 0.7439, 0.6934], ["O", 0.1646, 0.8456, 0.6245], ["O", 0.7674, 0.3448, 0.6807]]}, "structure_after_r2scan": {"lattice_angstrom": [[9.228, 5.328, 0.0], [-9.228, 5.328, 0.0], [0.0, 0.0, 46.55]], "sites_fractional": [["Si", 0.9979, 0.4994, 0.587], ["Si", 0.1661, 0.8342, 0.5884], ["Si", 0.999, 0.9979, 0.5899], ["Si", 0.1665, 0.3317, 0.5891], ["Si", 0.3282, 0.6652, 0.5873], ["Si", 0.3324, 0.1662, 0.5888], ["Si", 0.4992, 0.5003, 0.5877], ["Si", 0.6633, 0.8323, 0.5901], ["Si", 0.4989, 0.9991, 0.5904], ["Si", 0.6658, 0.333, 0.5882], ["Si", 0.8312, 0.6654, 0.5894], ["Si", 0.831, 0.1675, 0.5894], ["C", 0.1634, 0.667, 0.5745], ["C", 0.3333, 0.0003, 0.5755], ["C", 0.165, 0.1652, 0.576], ["C", 0.3313, 0.4987, 0.5751], ["C", 0.4975, 0.8325, 0.5756], ["C", 0.4988, 0.3328, 0.5753], ["C", 0.666, 0.6672, 0.5753], ["C", 0.8326, 0.0004, 0.5766], ["C", 0.665, 0.1658, 0.5755], ["C", 0.8316, 0.4995, 0.5748], ["C", 0.9985, 0.8326, 0.5756], ["C", 0.9996, 0.3321, 0.5756], ["Si", 0.166, 0.6671, 0.5343], ["Si", 0.3336, 0.0, 0.5349], ["Si", 0.1661, 0.1662, 0.535], ["Si", 0.3329, 0.4996, 0.5346], ["Si", 0.4998, 0.8335, 0.535], ["Si", 0.4998, 0.333, 0.5347], ["Si", 0.6668, 0.6671, 0.5349], ["Si", 0.8331, 0.9999, 0.5354], ["Si", 0.6661, 0.166, 0.5349], ["Si", 0.8329, 0.5001, 0.5345], ["Si", 0.9995, 0.8331, 0.5349], ["Si", 0.9998, 0.3326, 0.5348], ["C", 0.1667, 0.5, 0.5212], ["C", 0.3333, 0.8333, 0.5212], ["C", 0.1667, 1.0, 0.5212], ["C", 0.3333, 0.3333, 0.5212], ["C", 0.5, 0.6667, 0.5212], ["C", 0.5, 0.1667, 0.5212], ["C", 0.6667, 0.5, 0.5212], ["C", 0.8333, 0.8333, 0.5212], ["C", 0.6667, 1.0, 0.5212], ["C", 0.8333, 0.3333, 0.5212], ["C", 0.0, 0.6667, 0.5212], ["C", 0.0, 0.1667, 0.5212], ["Si", 0.1667, 0.5, 0.4805], ["Si", 0.3333, 0.8333, 0.4805], ["Si", 0.1667, 1.0, 0.4805], ["Si", 0.3333, 0.3333, 0.4805], ["Si", 0.5, 0.6667, 0.4805], ["Si", 0.5, 0.1667, 0.4805], ["Si", 0.6667, 0.5, 0.4805], ["Si", 0.8333, 0.8333, 0.4805], ["Si", 0.6667, 1.0, 0.4805], ["Si", 0.8333, 0.3333, 0.4805], ["Si", 0.0, 0.6667, 0.4805], ["Si", 0.0, 0.1667, 0.4805], ["C", 0.1667, 0.6667, 0.467], ["C", 0.3333, 0.0, 0.467], ["C", 0.1667, 0.1667, 0.467], ["C", 0.3333, 0.5, 0.467], ["C", 0.5, 0.8333, 0.467], ["C", 0.5, 0.3333, 0.467], ["C", 0.6667, 0.6667, 0.467], ["C", 0.8333, 0.0, 0.467], ["C", 0.6667, 0.1667, 0.467], ["C", 0.8333, 0.5, 0.467], ["C", 0.0, 0.8333, 0.467], ["C", 0.0, 0.3333, 0.467], ["Si", 0.1667, 0.6667, 0.4264], ["Si", 0.3333, 0.0, 0.4264], ["Si", 0.1667, 0.1667, 0.4264], ["Si", 0.3333, 0.5, 0.4264], ["Si", 0.5, 0.8333, 0.4264], ["Si", 0.5, 0.3333, 0.4264], ["Si", 0.6667, 0.6667, 0.4264], ["Si", 0.8333, 0.0, 0.4264], ["Si", 0.6667, 0.1667, 0.4264], ["Si", 0.8333, 0.5, 0.4264], ["Si", 0.0, 0.8333, 0.4264], ["Si", 0.0, 0.3333, 0.4264], ["C", 1.0, 0.5, 0.413], ["C", 0.1667, 0.8333, 0.413], ["C", 0.0, 0.0, 0.413], ["C", 0.1667, 0.3333, 0.413], ["C", 0.3333, 0.6667, 0.413], ["C", 0.3333, 0.1667, 0.413], ["C", 0.5, 0.5, 0.413], ["C", 0.6667, 0.8333, 0.413], ["C", 0.5, 1.0, 0.413], ["C", 0.6667, 0.3333, 0.413], ["C", 0.8333, 0.6667, 0.413], ["C", 0.8333, 0.1667, 0.413], ["Si", 1.0, 0.5, 0.3723], ["Si", 0.1667, 0.8333, 0.3723], ["Si", 0.0, 0.0, 0.3723], ["Si", 0.1667, 0.3333, 0.3723], ["Si", 0.3333, 0.6667, 0.3723], ["Si", 0.3333, 0.1667, 0.3723], ["Si", 0.5, 0.5, 0.3723], ["Si", 0.6667, 0.8333, 0.3723], ["Si", 0.5, 1.0, 0.3723], ["Si", 0.6667, 0.3333, 0.3723], ["Si", 0.8333, 0.6667, 0.3723], ["Si", 0.8333, 0.1667, 0.3723], ["C", 0.1667, 0.6667, 0.3588], ["C", 0.3333, 0.0, 0.3588], ["C", 0.1667, 0.1667, 0.3588], ["C", 0.3333, 0.5, 0.3588], ["C", 0.5, 0.8333, 0.3588], ["C", 0.5, 0.3333, 0.3588], ["C", 0.6667, 0.6667, 0.3588], ["C", 0.8333, 0.0, 0.3588], ["C", 0.6667, 0.1667, 0.3588], ["C", 0.8333, 0.5, 0.3588], ["C", 0.0, 0.8333, 0.3588], ["C", 0.0, 0.3333, 0.3588], ["H", 0.1667, 0.6667, 0.3358], ["H", 0.3333, 0.0, 0.3358], ["H", 0.1667, 0.1667, 0.3358], ["H", 0.3333, 0.5, 0.3358], ["H", 0.5, 0.8333, 0.3358], ["H", 0.5, 0.3333, 0.3358], ["H", 0.6667, 0.6667, 0.3358], ["H", 0.8333, 0.0, 0.3358], ["H", 0.6667, 0.1667, 0.3358], ["H", 0.8333, 0.5, 0.3358], ["H", 0.0, 0.8333, 0.3358], ["H", 0.0, 0.3333, 0.3358], ["Si", 0.9987, 0.4986, 0.9988], ["Si", 0.1648, 0.8323, 0.0084], ["Si", 0.0069, 0.0063, 0.9992], ["Si", 0.1703, 0.3326, 0.9982], ["Si", 0.3346, 0.6666, 0.9995], ["Si", 0.3351, 0.1655, 0.998], ["Si", 0.5011, 0.499, 0.9998], ["Si", 0.668, 0.8334, 0.9999], ["Si", 0.5008, 0.9955, 0.0013], ["Si", 0.6681, 0.334, 0.0007], ["Si", 0.8353, 0.6725, 0.9991], ["Si", 0.832, 0.1657, 0.9969], ["C", 0.166, 0.6648, 0.0129], ["C", 0.3341, 0.9991, 0.0137], ["C", 0.1714, 0.1688, 0.0131], ["C", 0.3329, 0.4998, 0.0131], ["C", 0.5009, 0.8311, 0.0141], ["C", 0.5002, 0.331, 0.0135], ["C", 0.6677, 0.6678, 0.0136], ["C", 0.836, 0.0011, 0.0122], ["C", 0.6667, 0.1657, 0.0131], ["C", 0.8356, 0.5026, 0.0131], ["C", 0.0011, 0.8373, 0.0142], ["C", 0.0012, 0.333, 0.0117], ["Si", 0.1663, 0.6652, 0.0548], ["Si", 0.3338, 0.0008, 0.055], ["Si", 0.1679, 0.1679, 0.0536], ["Si", 0.3333, 0.4997, 0.0536], ["Si", 0.5008, 0.8323, 0.0542], ["Si", 0.4994, 0.3329, 0.0538], ["Si", 0.6665, 0.6666, 0.0538], ["Si", 0.834, 0.0007, 0.0533], ["Si", 0.6674, 0.1665, 0.0537], ["Si", 0.8332, 0.5001, 0.0537], ["Si", 0.9992, 0.8342, 0.055], ["Si", 0.9996, 0.3326, 0.053], ["C", 0.1667, 0.5, 0.0675], ["C", 0.3333, 0.8333, 0.0675], ["C", 0.1667, 1.0, 0.0675], ["C", 0.3333, 0.3333, 0.0675], ["C", 0.5, 0.6667, 0.0675], ["C", 0.5, 0.1667, 0.0675], ["C", 0.6667, 0.5, 0.0675], ["C", 0.8333, 0.8333, 0.0675], ["C", 0.6667, 1.0, 0.0675], ["C", 0.8333, 0.3333, 0.0675], ["C", 0.0, 0.6667, 0.0675], ["C", 0.0, 0.1667, 0.0675], ["Si", 0.1667, 0.5, 0.1082], ["Si", 0.3333, 0.8333, 0.1082], ["Si", 0.1667, 1.0, 0.1082], ["Si", 0.3333, 0.3333, 0.1082], ["Si", 0.5, 0.6667, 0.1082], ["Si", 0.5, 0.1667, 0.1082], ["Si", 0.6667, 0.5, 0.1082], ["Si", 0.8333, 0.8333, 0.1082], ["Si", 0.6667, 1.0, 0.1082], ["Si", 0.8333, 0.3333, 0.1082], ["Si", 0.0, 0.6667, 0.1082], ["Si", 0.0, 0.1667, 0.1082], ["C", 0.1667, 0.6667, 0.1217], ["C", 0.3333, 0.0, 0.1217], ["C", 0.1667, 0.1667, 0.1217], ["C", 0.3333, 0.5, 0.1217], ["C", 0.5, 0.8333, 0.1217], ["C", 0.5, 0.3333, 0.1217], ["C", 0.6667, 0.6667, 0.1217], ["C", 0.8333, 0.0, 0.1217], ["C", 0.6667, 0.1667, 0.1217], ["C", 0.8333, 0.5, 0.1217], ["C", 0.0, 0.8333, 0.1217], ["C", 0.0, 0.3333, 0.1217], ["Si", 0.1667, 0.6667, 0.1623], ["Si", 0.3333, 0.0, 0.1623], ["Si", 0.1667, 0.1667, 0.1623], ["Si", 0.3333, 0.5, 0.1623], ["Si", 0.5, 0.8333, 0.1623], ["Si", 0.5, 0.3333, 0.1623], ["Si", 0.6667, 0.6667, 0.1623], ["Si", 0.8333, 0.0, 0.1623], ["Si", 0.6667, 0.1667, 0.1623], ["Si", 0.8333, 0.5, 0.1623], ["Si", 0.0, 0.8333, 0.1623], ["Si", 0.0, 0.3333, 0.1623], ["C", 1.0, 0.5, 0.1757], ["C", 0.1667, 0.8333, 0.1757], ["C", 0.0, 0.0, 0.1757], ["C", 0.1667, 0.3333, 0.1757], ["C", 0.3333, 0.6667, 0.1757], ["C", 0.3333, 0.1667, 0.1757], ["C", 0.5, 0.5, 0.1757], ["C", 0.6667, 0.8333, 0.1757], ["C", 0.5, 1.0, 0.1757], ["C", 0.6667, 0.3333, 0.1757], ["C", 0.8333, 0.6667, 0.1757], ["C", 0.8333, 0.1667, 0.1757], ["Si", 1.0, 0.5, 0.2164], ["Si", 0.1667, 0.8333, 0.2164], ["Si", 0.0, 0.0, 0.2164], ["Si", 0.1667, 0.3333, 0.2164], ["Si", 0.3333, 0.6667, 0.2164], ["Si", 0.3333, 0.1667, 0.2164], ["Si", 0.5, 0.5, 0.2164], ["Si", 0.6667, 0.8333, 0.2164], ["Si", 0.5, 1.0, 0.2164], ["Si", 0.6667, 0.3333, 0.2164], ["Si", 0.8333, 0.6667, 0.2164], ["Si", 0.8333, 0.1667, 0.2164], ["C", 0.1667, 0.6667, 0.2299], ["C", 0.3333, 0.0, 0.2299], ["C", 0.1667, 0.1667, 0.2299], ["C", 0.3333, 0.5, 0.2299], ["C", 0.5, 0.8333, 0.2299], ["C", 0.5, 0.3333, 0.2299], ["C", 0.6667, 0.6667, 0.2299], ["C", 0.8333, 0.0, 0.2299], ["C", 0.6667, 0.1667, 0.2299], ["C", 0.8333, 0.5, 0.2299], ["C", 0.0, 0.8333, 0.2299], ["C", 0.0, 0.3333, 0.2299], ["H", 0.1667, 0.6667, 0.2529], ["H", 0.3333, 0.0, 0.2529], ["H", 0.1667, 0.1667, 0.2529], ["H", 0.3333, 0.5, 0.2529], ["H", 0.5, 0.8333, 0.2529], ["H", 0.5, 0.3333, 0.2529], ["H", 0.6667, 0.6667, 0.2529], ["H", 0.8333, 0.0, 0.2529], ["H", 0.6667, 0.1667, 0.2529], ["H", 0.8333, 0.5, 0.2529], ["H", 0.0, 0.8333, 0.2529], ["H", 0.0, 0.3333, 0.2529], ["Sc", 0.8323, 0.5273, 0.9446], ["Sc", 0.5322, 0.4721, 0.8822], ["O", 0.6756, 0.3369, 0.6236], ["O", 0.3735, 0.8661, 0.6801], ["Sc", 0.3261, 0.9696, 0.9403], ["O", 0.5007, 0.5004, 0.623], ["O", 0.1114, 0.6023, 0.7279], ["O", 0.2498, 0.2734, 0.7072], ["Sc", 0.6465, 0.0174, 0.9374], ["Sc", 0.1481, 0.4822, 0.6473], ["Sc", 0.4166, 0.9004, 0.8223], ["O", 0.0467, 0.3897, 0.6855], ["Sm", 0.2505, 0.4861, 0.7129], ["Sc", 0.3126, 0.2994, 0.7642], ["Sc", 0.5954, 0.3517, 0.7048], ["N", 0.9678, 0.0024, 0.8478], ["N", 0.3867, 0.8173, 0.7425], ["O", 0.3793, 0.2853, 0.906], ["Sc", 0.4273, 0.019, 0.76], ["O", 0.4322, 0.2075, 0.7428], ["O", 0.3336, 0.1673, 0.6242], ["O", 0.6598, 0.8348, 0.9639], ["N", 0.1905, 0.9752, 0.9078], ["O", 0.489, 0.7569, 0.8053], ["Sc", 0.9248, 0.448, 0.7094], ["O", 0.0097, 0.1383, 0.9111], ["N", 0.331, 0.5058, 0.765], ["N", 0.1625, 0.4129, 0.8215], ["Sm", 0.0056, 0.3228, 0.9348], ["N", 0.3395, 0.1489, 0.9613], ["Sm", 0.8595, 0.8714, 0.9327], ["O", 0.5461, 0.1, 0.7995], ["Sc", 0.1098, 0.1952, 0.8169], ["Sm", 0.8315, 0.0032, 0.6559], ["O", 0.7424, 0.3624, 0.8055], ["N", 0.5684, 0.3162, 0.8599], ["N", 0.4983, 0.998, 0.6276], ["N", 0.4999, 0.4953, 0.9637], ["N", 0.8613, 0.2747, 0.867], ["Sc", 0.2716, 0.1004, 0.7104], ["O", 0.3322, 0.5489, 0.6694], ["Sc", 0.6993, 0.7193, 0.7077], ["Sc", 0.4798, 0.2301, 0.8218], ["Sc", 0.7246, 0.2948, 0.7632], ["N", 0.9485, 0.6151, 0.8505], ["N", 0.5879, 0.5149, 0.6856], ["O", 0.2817, 0.8908, 0.792], ["Sc", 0.5632, 0.9222, 0.7112], ["O", 0.8209, 0.7229, 0.7975], ["O", 0.9968, 0.4967, 0.6226], ["Sm", 0.3624, 0.3437, 0.6574], ["Sc", 0.6649, 0.1755, 0.6502], ["N", 0.7046, 0.4898, 0.909], ["O", 0.7003, 0.0734, 0.6819], ["Sc", 0.4907, 0.7297, 0.7633], ["O", 0.851, 0.8196, 0.6774], ["O", 0.6229, 0.9756, 0.8459], ["O", 0.7549, 0.4435, 0.735], ["Sc", 0.1058, 0.416, 0.778], ["Sm", 0.8594, 0.0834, 0.7545], ["Sc", 0.4148, 0.1345, 0.8843], ["Sc", 0.8446, 0.5006, 0.6473], ["O", 0.331, 0.6686, 0.9645], ["N", 0.6986, 0.9153, 0.9054], ["O", 0.4386, 0.5802, 0.9044], ["N", 0.8225, 0.1618, 0.9603], ["O", 0.0605, 0.5839, 0.7944], ["N", 0.8294, 0.6606, 0.6265], ["Sm", 0.0955, 0.8818, 0.8605], ["Sc", 0.7861, 0.4234, 0.8724], ["O", 0.3379, 0.036, 0.8458], ["O", 0.1661, 0.9482, 0.679], ["N", 0.6815, 0.845, 0.7395], ["N", 0.6555, 0.8288, 0.6269], ["O", 0.1726, 0.3359, 0.625], ["Sm", 0.7504, 0.8512, 0.8206], ["Sc", 0.187, 0.1478, 0.9301], ["O", 0.9984, 0.5024, 0.9631], ["O", 0.9988, 0.9892, 0.6255], ["O", 0.0025, 0.6396, 0.6767], ["O", 0.494, 0.052, 0.9134], ["Sc", 0.0026, 0.8241, 0.6503], ["N", 0.8526, 0.6981, 0.9633], ["Sc", 0.5133, 0.3437, 0.9418], ["O", 0.2002, 0.9136, 0.7355], ["Sc", 0.385, 0.5155, 0.815], ["O", 0.5498, 0.6206, 0.8491], ["O", 0.0238, 0.0138, 0.9643], ["O", 0.9198, 0.3255, 0.7503], ["Sc", 0.4827, 0.6479, 0.9439], ["O", 0.4367, 0.1806, 0.6798], ["Sc", 0.1771, 0.744, 0.7625], ["Sc", 0.6544, 0.6555, 0.6483], ["O", 0.1692, 0.3221, 0.9628], ["O", 0.6358, 0.1022, 0.7425], ["Sc", 0.7404, 0.175, 0.8275], ["O", 0.8251, 0.0876, 0.8012], ["N", 0.098, 0.2084, 0.7726], ["O", 0.8245, 0.1712, 0.6252], ["O", 0.4854, 0.9758, 0.9667], ["Sc", 0.3336, 0.0069, 0.6488], ["Sc", 0.1847, 0.7838, 0.7005], ["Sc", 0.4649, 0.7963, 0.6491], ["O", 0.6761, 0.346, 0.9653], ["Sc", 0.8721, 0.5817, 0.8089], ["O", 0.2886, 0.7362, 0.8516], ["Sc", 0.8681, 0.0813, 0.8776], ["Sc", 0.1066, 0.5582, 0.8389], ["N", 0.3493, 0.3046, 0.8079], ["Sm", 0.4989, 0.77, 0.8756], ["O", 0.3084, 0.6584, 0.6223], ["O", 0.5902, 0.7842, 0.6828], ["O", 0.1695, 0.8442, 0.624], ["O", 0.7541, 0.3549, 0.6797]]}, "definitions": "The barrier for holes is the channel's valence edge less the insulator's, and that for electrons is the insulator's conduction edge less the channel's. By our own rule, the glass's valence edge passes over one filled level for every 20 anions, which in oxides usually puts it 0.2 to 0.7 eV under the highest, and with nitrogen can put it further. Its conduction edge passes over up to as many empty levels that are spread over fewer than ten atoms.", "run_times": ["r²SCAN and HSE06 on the channel's crystal in our DFT code (8 atoms): 8 s on 16 vCPUs (Intel Xeon).", "melt, quench and vibrations of the glass with PET-MAD, 6 runs (106 atoms): 2,243 to 2,583 s each on 4 vCPUs (AMD EPYC).", "r²SCAN relaxation of the glass in our DFT code, 6 runs (106 atoms): 162 to 880 s each on 16 vCPUs (AMD EPYC, Intel Xeon).", "levels of the glass in our DFT code, once with HSE06 and twice with dielectric-dependent PBE0, 6 runs (106 atoms): 302 to 674 s each on 16 vCPUs (AMD EPYC, Intel Xeon).", "melt and quench of the insulator on the channel with PET-MAD, 10 runs (282 atoms): 1,189 to 2,084 s each on 16 vCPUs (AMD EPYC).", "r²SCAN relaxation of the stack in our DFT code, 10 runs (378 atoms): 289 to 754 s each on 16 vCPUs (AMD EPYC, Intel Xeon)."]}